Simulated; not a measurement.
{"formula": "BaEu2ZnO5", "space_group": "Pnma", "property": "the electronic and static permittivities, Born charges and optical vibrations at Γ", "method": {"name": "the dielectric response, starting from the crystal as relaxed in PBE0", "program": "our DFT code", "run_in": "PBE0", "as_run": ["Our DFT code calculated the response to a field by perturbation theory in PBE0, for the relaxed crystal, in its magnetic order and averaged over that order's domains."], "by_quantity": ["birefringence: PBE0, of the electrons alone, at long wavelengths; in size", "refractive index: PBE0, of the electrons alone, at long wavelengths"], "in_general": "Perturbation theory gives the electronic permittivity and, except in most magnets, the Born charges. Where it can't take the ground state's functional, another stands in. Harmonic vibrations give the ions' part. Against measurements, r²SCAN's electronic permittivity was typically 5% off (HSE06's 2%), at worst 31% high or 66% low, and the top frequency 3%. Across 120 crystals, r²SCAN's static permittivity was typically 4% off below 20, and 21% above. Our DFT code gives the electrons' response and force constants. A repeat uses VASP. Our own scripts take slopes where runs give only forces or Berry phases, impose symmetry and sum rules, find the modes, and apply Gonze and Lee's formulas."}, "structure": {"cell": {"a": 12.504, "b": 5.77, "c": 7.192}, "sites": [["Ba", "4c", 0.1003, 0.25, 0.0744], ["Eu", "4c", 0.2088, 0.25, 0.6168], ["Eu", "4c", 0.4261, 0.25, 0.8963], ["Zn", "4c", 0.3509, 0.25, 0.3068], ["O", "4c", 0.4021, 0.25, 0.5669], ["O", "8d", 0.0662, 0.5045, 0.6657], ["O", "8d", 0.225, 0.0034, 0.3531]], "relaxed_in": "PBE0", "starting_structure": "a measured one from the Crystallography Open Database"}, "values": {"electronic_permittivity": 4.16, "static_permittivity": null, "refractive_index": 2.041, "birefringence": 0.027, "lowest_optical_vibration_at_Γ_in_cm⁻¹": null, "highest_vibration_at_Γ_without_the_longitudinal_shift_in_cm⁻¹": null, "highest_vibration_at_Γ_with_the_longitudinal_shift_in_cm⁻¹": null}, "notes_on_the_results": {"notes": ["Our DFT code calculated the response to a field by perturbation theory in PBE0, for the relaxed crystal, in its magnetic order and averaged over that order's domains.", "Electronic permittivity ε∞, with the ions held: 4.22 along a, 4.16 along b and 4.11 along c, with a mean of 4.16. Well below the gap and above the vibrations, the mean gives a refractive index of 2.041, and the birefringence is 0.027.", "Born charges in e, as means over directions, with their range over an element's sites: Ba +2.77, Eu +3.81 to +3.86, Zn +2.16, O −2.55 to −2.49.", "The run for the vibrations at Γ was stopped at our time limit, so neither they nor the static permittivity are given."]}, "run_times": {"this_calculation": ["Our DFT code, PBE0 DFPT Γ-point phonons with their ground state, unfinished (72 atoms, 4 k-points, spin-polarised): 15 h on 32 vCPUs (AMD EPYC).", "Our DFT code, PBE0 single point (72 atoms, 12 k-points, spin-polarised): 6.7 min on 16 vCPUs (AMD EPYC).", "Our DFT code, PBE0 DFPT permittivity and Born charges with their ground state (72 atoms, 12 k-points, spin-polarised): 6.1 h on 32 vCPUs (AMD EPYC).", "Together these used 676 vCPU-hours."]}}